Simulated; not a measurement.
{"formula": "MgPd2Ag2", "space_group": "C2/m", "property": "orbital make-up of the electronic states", "method": {"name": "r²SCAN, with Löwdin's projections of the states", "program": "our DFT code", "known_error": "In our tests on 61 crystals, our DFT code and VASP agreed within 0.05 eV on a centre and 1 point on a share nine times in ten, but another choice of orbitals often changes a share by 10 to 60% of itself, and typically moves a centre by 0.1 eV, or by 0.3 for an early metal's d and 0.7 for a metal's p."}, "notes": ["Our DFT code projects the states on free atoms' orbitals, made orthogonal by Löwdin's method, and our own script averages over energy, so counts and shares are approximate.", "A shell's centre is the mean energy of the middle 80% of its filled states, over all its element's atoms, and its marks are the means around their 10% and 90% points. Its count includes its share of the bonds, so a formally empty shell has one too.", "Energies are from the Fermi level, and states are counted down to −12 eV. A shell may have gaps between its marks, so its centre is a mean and needn't be a level. Weight in a distant band can pull a mark far out, and the centre too.", "Densities of states are of both spins, and are converged to about 5%, except beside narrow peaks and in dips. Those at the Fermi level are averaged over about 0.1 eV, so beside a steep edge they take in its tail."], "caution": "Some of these results are doubtful; see the notes after them.", "structure": {"cell": {"a": 8.77, "b": 4.035, "c": 6.206, "beta": 132.56}, "sites": [["Mg", "2a", 0, 0, 0], ["Pd", "4i", 0.4021, 0, 0.1965], ["Ag", "4i", 0.1973, 0, 0.6012]], "relaxed_in": "r²SCAN", "starting_structure": "a calculated one from the Alexandria database"}, "values": {"filled_shells": {"Pd 4d": {"electrons_per_atom": 9.6, "centre_eV": -2.44, "lower_mark_eV": -4.5, "upper_mark_eV": -1.2}, "Ag 4d": {"electrons_per_atom": 9.9, "centre_eV": -4.87, "lower_mark_eV": -5.8, "upper_mark_eV": -2.9}}, "states_at_the_fermi_level_per_eV_per_atom": 0.32, "mean_states_per_eV_per_atom_in_ranges_from_the_fermi_level": {"−1.5 to 0 eV": 0.65, "−0.3 to 0 eV": 0.33, "0 to 0.3 eV": 0.31, "0 to 1.5 eV": 0.29}, "shares_at_the_fermi_level_percent": {"Pd 4d": 30, "Ag 4d": 6, "the rest": 64}, "states_at_the_fermi_level_per_eV_per_atom_of_its_element": {"Pd 4d": 0.24, "Ag 4d": 0.045}}, "ground_state": {"method": "r²SCAN", "program": "our DFT code", "energy_above_hull_meV_per_atom": 55, "magnetic_order": "none"}, "notes_on_the_results": {"notes": ["Within 1.5 eV of the Fermi level the density of states, per eV and atom and averaged over about 0.1 eV, is highest (1.77) at the lower end of that range. Within 1.5 eV of the Fermi level it is lowest (0.28) at +0.50 eV.", "The rest of the states lies in shells that aren't named, such as most elements' outer s, or in no orbital, as between the atoms. At the Fermi level it is so large that the named shells are a poor description. Most metals' empty p shells aren't projected on, so their neighbours' counts and shares take in part of that weight."]}, "run_times": {"this_property": ["Our DFT code, r²SCAN single point with density of states (5 atoms, 10×10×10 k-mesh, 19×19×19 k-mesh for the density of states): 34 s on 16 vCPUs (AMD EPYC)."]}}